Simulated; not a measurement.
{"formula": "Pd9Ag2Au", "space_group": "P4/mmm", "property": "magnetic moments under pressure", "method": {"name": "r²SCAN, from cells of slightly less and more volume with the shape and atoms relaxed, at 0 K", "program": "dft", "known_error": "In our tests of r²SCAN on three strongly magnetic metals, the net moment's fall with pressure was within 12% of the measured one in two of them, but three times too small in YFe₂, and in 29 crystals whose d ln m/d ln V was 1 or more, another meta-GGA found no magnetic order in half, and typically differed by a factor of two in the rest."}, "notes": ["The values leave out spin–orbit coupling.", "The remaining notes are on the crystal's structure and ground state.", "r²SCAN can give a metal moments that are too large, or that the real one lacks, and can choose the wrong order."], "structure": {"cell": {"a": 3.96, "c": 11.855}, "sites": [["Pd", "1a", 0, 0, 0], ["Pd", "2e", 0, 0.5, 0.5], ["Pd", "2g", 0, 0, 0.3338], ["Pd", "4i", 0, 0.5, 0.1674], ["Ag", "2h", 0.5, 0.5, 0.3338], ["Au", "1c", 0.5, 0.5, 0]], "relaxed_in": "r²SCAN", "starting_structure": "a calculated one from the Alexandria database"}, "values": {"log_moment_slope_with_log_volume": 14.8, "hydrostatic_bulk_modulus_GPa": 163}, "ground_state": {"method": "r²SCAN", "program": "dft", "energy_above_hull_meV_per_atom": 10, "magnetic_order": "ferromagnetic", "kind_of_order_is_decided_in_this_method": false}, "notes_on_the_results": {"notes": ["With 2% less and more volume (steps of 0.02 in ln V), and the shape and atoms relaxed, in the same magnetic order, the pressure changes by +3.46 and −3.08 GPa, which is a bulk modulus of 163 GPa. Each 1% of volume changes a by 0.34% and c by 0.33%.", "The integral of the spin density's size, which is 0.11 μB per atom, changes by −30.63% when squeezed and by +28.42% when stretched, so d ln m/d ln V is 14.76. The net moment changes by −0.359 and +0.333 μB per formula unit."]}, "run_times": {"this_property": ["r²SCAN relaxation in a fixed cell, 7 runs (12 atoms, 486 k-points, spin-polarised): from 23 s (1 step) to 48 s (3 steps) on 16 vCPUs (Intel Xeon), summing to 3.9 min."]}}